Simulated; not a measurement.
{"formula": "TiNi3", "space_group": "P6_3/mmc", "property": "Bader charges", "method": {"name": "r²SCAN, with Bader's analysis of the density", "program": "our DFT code", "known_error": "In our tests on over 100 crystals, our DFT code's and VASP's mean charges of an element differed by 0.01 e in the median, and by about 0.3 e at most, in perchlorates, where our DFT code's match a calculation with all the electrons."}, "notes": ["A Bader charge is not an oxidation state: in a salt it's usually smaller, and in an alloy it also counts how the atoms share the space.", "Our own script averages the atoms' charges, and gives any maximum of the density on a bond between two like atoms of a non-metal or metalloid to those atoms.", "Electrons between the atoms, as in an electride, count as an atom's unless the density has a maximum there.", "The remaining notes are on the crystal's structure and ground state.", "A crystal with this formula and space group has been made, but this one began from another, predicted structure, and needn't have the same arrangement of atoms."], "values": {"mean_charges_e": {"Ti": 1.47, "Ni": -0.49}, "mean_basin_volumes_Å3": {"Ti": 8.9, "Ni": 12.2}}, "structure": {"cell": {"a": 5.054, "c": 4.121}, "sites": [["Ti", "2c", "1/3", "2/3", 0.25], ["Ni", "6h", 0.8383, 0.6766, 0.25]], "relaxed_in": "r²SCAN", "starting_structure": "a calculated one from the Alexandria database"}, "ground_state": {"method": "r²SCAN", "program": "our DFT code", "energy_above_hull_meV_per_atom": 15, "magnetic_order": "none"}, "notes_on_the_results": {"notes": ["The remaining notes are on the crystal's structure and ground state.", "The crystal lies 15 meV per atom above another structure of this formula, a measured one (COD 1010452) in space group P6_3/mmc too but with its atoms arranged differently."]}, "run_times": {"this_property": ["Our DFT code, r²SCAN single point with Bader charges (8 atoms, 1,200 k-points): 20 s on 4 vCPUs (AMD EPYC)."]}}